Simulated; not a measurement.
{"formula": "MnBr2Cl", "space_group": "Pnna", "property": "plasma frequency and Fermi velocity", "method": {"name": "r²SCAN+U+rVV10 (U = 1.7 eV on Mn)", "program": "The DFT code and BoltzTraP2 26.3.1", "known_error": "In our tests on 28 metals, its plasma frequencies missed the measured ones by 13% in the median and were mostly too high, most of all in the magnets Fe and FeSn, at 1.7 and 2.6 times the measured."}, "notes": ["BoltzTraP2 interpolated the bands from 616 irreducible k-points. The sums over the Fermi surface are at 300 K, without spin–orbit coupling. The plasma frequency is Drude's, unscreened. All electrons are taken to have one mean free path λ, which isn't calculated. Correlations that make electrons heavier are left out.", "These figures depend on the U, and this method can leave a real Mott insulator metallic.", "These are the figures of the magnetic order that is given, and can change much with that order.", "The remaining notes are on the crystal's structure and ground state.", "r²SCAN+U+rVV10 can choose the wrong magnetic order, or give one to a crystal that really has none."], "caution": "The crystal's structure or ground state is in some doubt; see the notes after the results.", "values": {"plasma_frequency_eV": 0.85, "rms_fermi_velocity_1e5_m_per_s": 1.39, "resistivity_times_mean_free_path_1e-16_ohm_m2": 104, "lowest_plasma_frequency_eV": 0.59, "highest_plasma_frequency_eV": 1.12, "resistivity_times_mean_free_path_along_best_axis_1e-16_ohm_m2": 69.9, "resistivity_times_mean_free_path_along_worst_axis_1e-16_ohm_m2": 175, "spin_polarisation_of_current_percent": 100}, "structure": {"cell": {"a": 6.312, "b": 5.973, "c": 10.803}, "sites": [["Mn", "4c", 0.25, 0, 0.0971], ["Br", "8e", 0.0693, 0.2369, 0.9181], ["Cl", "4d", 0.0943, 0.25, 0.25]], "relaxed_in": "r²SCAN+U+rVV10 (U = 1.7 eV on Mn)", "starting_structure": "a calculated one from the Alexandria database"}, "ground_state": {"method": "r²SCAN+U+rVV10", "program": "dft", "energy_above_hull_meV_per_atom": 111, "magnetic_order": "ferromagnetic"}, "notes_on_the_results": {"notes": ["The plasma frequency is 1.12 eV along c, 0.76 along b and 0.59 along a, with a root mean square of 0.85.", "The resistivity times λ is 69.9 × 10⁻¹⁶ Ω m² along c, 113 along b and 175 along a, with a harmonic mean of 104.", "The mean plasma frequency is 0.85 eV for the majority spin and 0.00 eV for the minority spin, which add in squares. In these sums the two spins have 0.37 and 0.00 states per eV and atom. With one relaxation time, the current's spin polarisation is 100%, in favour of the majority spin.", "The remaining notes are on the crystal's structure and ground state.", "The crystal comes out as a metal with its U, which suits insulators: a U favours moments, and an order of charges or orbitals that would open a gap can be missed."]}, "run_times": {"this_property": ["r²SCAN+U+rVV10 single point with band energies, 8 runs (16 atoms, 216 k-points, spin-polarised): from 22 s (bands at 42 k-points) to 1.8 min (bands at 105 k-points) on 16 vCPUs, summing to 7.7 min.", "BoltzTraP2, band interpolation and Boltzmann transport, 4 runs (16 atoms, 9 bands): from 3 s (42 irreducible k-points) to 5 s (616 irreducible k-points) on 4 vCPUs (Intel Xeon), summing to 15 s.", "Together these used 2.1 vCPU-hours."]}}